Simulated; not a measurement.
{"formula": "MgSe", "space_group": "P6_3mc", "property": "a calculation that gave no result", "of": {"calculation": "a search for hops in a learned potential", "settings": {"ion": "Se", "by": "interstitial"}}, "method": {"name": "a search for hops in a learned potential, for the crystal as relaxed in r²SCAN+rVV10", "program": "UPET 0.3.1, and the DFT code"}, "notes": ["The remaining notes are on the crystal's structure and ground state.", "A real form can lie above another if it is made at high pressure or temperature. DFT can also misrank two forms, as r²SCAN puts rutile above anatase, and hcp Co above bcc.", "The gap in r²SCAN+rVV10 is typically 20 to 30% too narrow, by our tests."], "structure": {"cell": {"a": 4.208, "c": 6.791}, "sites": [["Mg", "2b", "1/3", "2/3", 0], ["Se", "2b", "1/3", "2/3", 0.3787]], "relaxed_in": "r²SCAN+rVV10", "starting_structure": "a calculated one from the Materials Project"}, "ground_state": {"method": "r²SCAN+rVV10", "program": "dft", "energy_above_hull_meV_per_atom": 19, "magnetic_order": "none"}, "notes_on_the_results": {"notes": ["No barrier is given for interstitial Se, since the learned potential PET-MAD lets the extra Se bond to another, as a neutral atom would and an ion wouldn't, so it may have missed the ion's own hops. So DFT had no sound path to calculate. The search ran in the learned potential PET-MAD, in a supercell of 48 atoms that repeats every 10.8 Å, with the crystal's lattice held. The interstitial and its saddles were then relaxed again in a cell of 192 atoms (18.1 Å), whose energies are given. The potential has no notion of charge. The interstitial can rest in several forms. Form A is a pair of Se atoms 2.42 Å apart that share one Se site. Form B, which is 0.21 eV higher, is a pair of Se atoms 2.41 Å apart that share one Se site. Form C, which is 0.29 eV higher, is at (0.04, 0.52, 0.18), with 2 Mg at 2.51 to 2.65 Å and 1 Se at 2.41 Å (1 atom of Mg has moved 1.1 Å). Energies are counted from the interstitial's lowest form. The interstitial's lowest hops are one from form B to form C, in which 2 atoms move together, by 1.40 and 1.22 Å, with its saddle at 0.36 eV; one from form A to form A, of 1.90 Å along a, at 0.45 eV; one from form B to form C, in which 2 atoms move together, by 1.08 and 1.05 Å, at 0.51 eV; one from form A to form B, of 1.73 Å, at 0.52 eV; one from form A to form A, in which 3 atoms move together, by 1.79, 1.29 and 1.29 Å, at 0.65 eV. Of 13 candidate hops, 8 were followed to a saddle, and 3 of those proved to be several hops in a row. As the potential relaxes them, without DFT, the hops that it followed to a saddle cross the crystal in all three directions at 0.51 eV. That figure doesn't count as a value. Every barrier, place, length and energy here, but the perfect crystal's, comes from structures that the learned potential relaxed and DFT didn't. In the supercell the potential has 0.48 eV for the saddle that limits its own easiest path, and on the same structures, with no atom moved, a second potential, PET-OMat, has 0.40 eV.", "The remaining notes are on the crystal's structure and ground state.", "The crystal lies 19 meV per atom above another structure of this formula, a measured one (COD 9008673) in space group Fm-3m."]}, "run_times": {"this_calculation": ["The learned potential PET-MAD, relaxations and nudged elastic bands for an interstitial's hops (49 atoms, at least 8 paths, minima and saddles relaxed again with 193 atoms): 3.0 min on 16 vCPUs (Intel Xeon)."]}}